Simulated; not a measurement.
{"formula": "Cs2Au2SnS4", "space_group": "Fddd", "property": "electric field gradients and quadrupole couplings", "method": {"name": "r²SCAN+rVV10", "program": "dft", "known_error": "These runs use's own PAW data, which differ from the ground state's."}, "notes": ["The gradients are for atoms at rest. Vzz is the tensor's principal value of largest size. A coupling is the size of eQVzz/h, for the isotope's tabulated quadrupole moment Q (Stone, IAEA, INDC(NDS)-0833, 2021).", "Spin–orbit coupling is left out, which can move the gradients at and beside Au and Sn. In our tests it moved some heavy elements' by next to nothing, and Bi's in Bi₂Se₃ by over half.", "The remaining notes are on the crystal's structure and ground state.", "The gap in r²SCAN+rVV10 is typically 20 to 30% too narrow, by our tests.", "With spin–orbit coupling a gap in r²SCAN+rVV10 is usually too narrow, so it needn't be nearer the real one than the gap without."], "values": {"sites": {"Cs": {"Vzz_1e21_V_per_m2": -3.11, "asymmetry": 0.41, "isotope": "133Cs", "quadrupole_coupling_size_MHz": 0.258, "highest_NQR_line_MHz": 0.054}, "Au": {"Vzz_1e21_V_per_m2": -53.8, "asymmetry": 0.35, "Vzz_axis": "towards a neighbouring S", "isotope": "197Au", "quadrupole_coupling_size_MHz": 711, "highest_NQR_line_MHz": 363}, "Sn": {"Vzz_1e21_V_per_m2": 5.96, "asymmetry": 0.37}, "S": {"Vzz_1e21_V_per_m2": -13.6, "asymmetry": 0.59, "isotope": "33S", "quadrupole_coupling_size_MHz": 22.9, "highest_NQR_line_MHz": 12.1}}}, "structure": {"origin_choice": 2, "cell": {"a": 6.146, "b": 14.191, "c": 24.404}, "sites": [["Cs", "16g", 0.125, 0.125, 0.3075], ["Au", "16g", 0.125, 0.125, 0.5605], ["Sn", "8a", 0.125, 0.125, 0.125], ["S", "32h", 0.0851, 0.2719, 0.4344]], "relaxed_in": "r²SCAN+rVV10", "starting_structure": "a measured one from the Crystallography Open Database"}, "ground_state": {"method": "r²SCAN+rVV10", "program": "dft", "energy_above_hull_meV_per_atom": 0, "magnetic_order": "none"}, "notes_on_the_results": {"notes": ["By Löwdin's projections in the DFT code, Au's d orbitals hold 9.66 electrons, and dxy + dx²−y² − (dxz + dyz)/2 − dz² is +0.24, with z along the axis of Vzz. These counts move charge from anions to cations, so they compare only between sites with like neighbours, and to about 0.03 electron. A positive imbalance makes Vzz more positive, but uneven p orbitals, which aren't counted, often outweigh it.", "The gradient at Au is less sure than the known error says. Those of linear gold(I) were 11 to 38% too small, and those of square-planar gold(III) up to 1.9 mm/s off, most of all where the measured one is near zero."]}, "run_times": {"this_property": ["r²SCAN+rVV10 single point with electric field gradients (18 atoms, 80 k-points): 57 s on 4 vCPUs (Intel Xeon).", "r²SCAN+rVV10 single point (18 atoms, 80 k-points): 23 s on 16 vCPUs (AMD EPYC).", "Together these used 9.9 vCPU-minutes."]}}